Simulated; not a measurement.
{"formula": "CoIr3", "space_group": "Cmmm", "property": "magnetic ground state among collinear orders", "method": {"name": "r²SCAN", "program": "dft", "known_error": "On metals of V to Ni other than oxides and halides in our tests, it told rightly whether a magnet has a net moment or is an antiferromagnet in 82 of 96, made strong magnets' net moments 14% too large on average, and gave moments to 13 of 22 that have no magnetic order. Its competing phases and elements may have used any of our builds. Put on one zero, their energies agreed within 0.13 meV per atom in nine of ten, but about one magnetic run in fifty ended in another state."}, "notes": ["The moments are spins alone, and a site's is that within a sphere whose radius is about 0.4 of its atom's shortest bond.", "A label such as Ir2 counts that element's sites, in the structure's order.", "The values with spin–orbit coupling rest on a further run, with no atom moved and the spins started along c. All the others leave it out.", "r²SCAN puts the magnetic metals Cr, Fe and Co too low in energy beside many of their compounds, so one that has been made can seem unstable, most of all where that element is among its competing phases.", "Plain r²SCAN's moments in the antiferromagnetic metals that we tested were about right where the measured ones are large, but 1 to 2 μB too high where those are about 2 μB or less. Plain r²SCAN also gives moments, small or large, to many metals that have no magnetic order."], "caution": "Some of these results are doubtful; see the notes after them.", "values": {"magnetic_order": "antiferromagnetic", "kind_of_order_is_decided_in_this_method": true, "net_moment_μB_per_formula_unit": 0.0, "site_moments_μB": {"Co": [2.06, -2.06], "Ir2": [0.28, -0.28, 0.0]}, "with_spin_orbit": {"sizes_of_spin_moments_μB": {"Co": 2.02, "Ir": {"from": 0.0, "to": 0.23}}}, "without_it_on_the_same_k_points": {"sizes_of_spin_moments_μB": {"Co": 2.05, "Ir": {"from": 0.0, "to": 0.27}}}, "list_of_orders": [{"order": "the ground state's order (spins opposed in none of the Co–Co pairs at 2.68 Å and half at 4.65 Å)", "energy_meV_per_magnetic_atom": -45}, {"order": "spins opposed in none of the Co–Co pairs at 2.68 Å and 3/4 at 4.65 Å", "energy_meV_per_magnetic_atom": -38}, {"order": "spins opposed in none of the Co–Co pairs at 2.68 Å and all at 4.65 Å", "energy_meV_per_magnetic_atom": -38}, {"order": "parallel spins", "energy_meV_per_magnetic_atom": 0}, {"order": "spins opposed in all of the Co–Co pairs at 2.68 Å and none at 4.65 Å", "energy_meV_per_magnetic_atom": 10.6}]}, "structure": {"cell": {"a": 5.351, "b": 7.556, "c": 2.688}, "sites": [["Co", "2a", 0, 0, 0], ["Ir", "2b", 0.5, 0, 0], ["Ir", "4f", 0.25, 0.25, 0.5]], "relaxed_in": "r²SCAN", "starting_structure": "a calculated one from the Alexandria database"}, "ground_state": {"method": "r²SCAN", "program": "dft", "energy_above_hull_meV_per_atom": 21}, "notes_on_the_results": {"notes": ["By their coarse meshes of k-points, the list's energies can be several meV off.", "Another structure of this formula, one built by analogy with a form of NiIr₃, in space group I4/mmm, lies 18 meV per atom below the crystal.", "Spins are parallel out to 2.69 Å, and opposed in half of the Co–Co pairs at 4.63 Å and in 3/5 at 5.35 Å. The spins form alternating (110) layers, 4.4 Å apart.", "This is the lowest state found from 12 collinear starts. The list's distances and energies, per Co, are from rougher runs with fewer k-points, on the structure relaxed from parallel spins. With the two compared states relaxed and with the full k-points, this state lies 47 meV per Co below parallel spins. The list leaves out further states, from +8.5 up."]}}